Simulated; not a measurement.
{"formula": "La2OSe2", "space_group": "Cmc2_1", "property": "spin–orbit splittings at the band edges", "method": {"name": "r²SCAN with spin–orbit coupling", "program": "dft", "known_error": "In our tests on 11 semiconductors with no atom heavier than tellurium, r²SCAN's split-off energies were typically 5% under the measured ones (in Carrier and Wei, arXiv:cond-mat/0403409), while its gaps are usually too narrow, and its spin splittings have had only one test against measurement (Sakano et al., arXiv:1205.3005)."}, "notes": ["The bands, and so the gap, were made self-consistent with spin–orbit coupling, with no atom moved.", "Coordinates of k are in the reciprocal axes of the conventional cell.", "The remaining notes are on the crystal's structure and ground state.", "The gap in r²SCAN+rVV10 is typically 20 to 30% too narrow, by our tests."], "caution": "The crystal's structure or ground state is in some doubt; see the notes after the results.", "values": {"r²SCAN_gap_without_the_coupling_eV": 2.29, "r²SCAN_gap_with_the_coupling_eV": 2.23, "valence_top_at": "Γ", "conduction_bottom_at": "zone-boundary point k = (0, 1, 0)", "valence_spin_splitting_meV": 0, "valence_spin_splitting_coefficient_α_eV_Å": 0.16, "conduction_spin_splitting_meV": 0, "conduction_spin_splitting_coefficient_α_eV_Å": "under 0.05"}, "structure": {"cell": {"a": 4.17, "b": 15.932, "c": 7.523}, "sites": [["La", "4a", 0, 0.0586, 0], ["La", "4a", 0, 0.3421, 0.1132], ["O", "4a", 0, 0.0971, 0.6847], ["Se", "4a", 0, 0.2942, 0.4958], ["Se", "4a", 0, 0.4592, 0.8044]], "relaxed_in": "r²SCAN+rVV10", "starting_structure": "a calculated one from the Alexandria database"}, "ground_state": {"method": "r²SCAN+rVV10", "program": "dft", "energy_above_hull_meV_per_atom": 47, "magnetic_order": "none"}, "notes_on_the_results": {"notes": ["Without the coupling, neither edge is a threefold level that lies clear of the other bands, so no split-off energy is given.", "Spins at the valence edge: the band's two branches lie within 1 meV of each other. Near Γ they part by 2αk, with a linear coefficient α of 0.16 eV Å along [0 1 0] and next to nothing across it. The spins keep mostly to one axis, along [1 0 0]. Their component along it makes up 99% of their squared length, with each direction of k weighted by its splitting squared. But the spin–orbit field that splits the branches keeps less to one axis than the spins do, since they follow it more fully along some axes than along others. The field's share, which is the largest α² over the sum of α² along α's three principal axes, is 96%, and counts as the overall share. Rashba's pattern makes up 39% of the spins' squared length, with the same weights.", "Spins at the conduction edge: the band's two branches lie within 1 meV of each other. Near the zone-boundary point k = (0, 1, 0) they have no splitting that is linear in k, or one with a coefficient under 0.05 eV Å. The fit gives about 0.009, which is too small to be resolved here.", "The remaining notes are on the crystal's structure and ground state.", "Another structure of this formula, one from the Materials Project in space group P2_1/c, lies 47 meV per atom below the crystal."]}, "run_times": {"this_property": ["r²SCAN single point, 2 runs (10 atoms): 17 s (48 k-points) and 39 s (160 k-points) on 4 vCPUs (Intel Xeon).", "r²SCAN single point with band energies, 3 runs (10 atoms, 48 k-points): from 21 s (bands at 15 k-points) to 88 s (bands at 66 k-points) on 4 vCPUs (Intel Xeon), summing to 2.3 min.", "r²SCAN+SOC single point with band energies (10 atoms, 48 k-points, with a search for the band edges over many further k-points): 67 s on 16 vCPUs (Intel Xeon).", "Together these used 31 vCPU-minutes."]}}